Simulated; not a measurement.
{"formula": "Ti12AuIn3", "space_group": "P4/mmm", "property": "a calculation that gave no result", "of": {"calculation": "the spins' linear response", "settings": {"transition": "Curie", "functional": "r2SCAN"}}, "method": {"name": "the spins' linear response, for the crystal as relaxed in r²SCAN", "program": "dft"}, "notes": ["The remaining notes are on the crystal's structure and ground state.", "r²SCAN can give a metal moments that are too large, or that the real one lacks, and can choose the wrong order."], "caution": "The crystal's structure or ground state is in some doubt; see the notes after the results.", "structure": {"cell": {"a": 4.199, "c": 16.58}, "sites": [["Ti", "1a", 0, 0, 0], ["Ti", "1b", 0, 0, 0.5], ["Ti", "2g", 0, 0, 0.2439], ["Ti", "4i", 0, 0.5, 0.1177], ["Ti", "4i", 0, 0.5, 0.372], ["Au", "1c", 0.5, 0.5, 0], ["In", "1d", 0.5, 0.5, 0.5], ["In", "2h", 0.5, 0.5, 0.2455]], "relaxed_in": "r²SCAN", "starting_structure": "a calculated one from the Alexandria database"}, "ground_state": {"method": "r²SCAN", "program": "dft", "energy_above_hull_meV_per_atom": 31, "magnetic_order": "ferromagnetic"}, "notes_on_the_results": {"notes": ["The calculation in r²SCAN gave no ordering temperature. On the response's finer mesh some of its spins lose over half of their moment, which makes it another magnetic state, so there are no values.", "The remaining notes are on the crystal's structure and ground state.", "A further run with spin–orbit coupling ended with markedly other moments than the ground state's, which may or may not be the coupling's doing."]}, "run_times": {"this_calculation": ["r²SCAN single point (16 atoms, 50 k-points, spin-polarised, light settings): 28 s on 4 vCPUs (Intel Xeon).", "r²SCAN single point with exchange couplings (16 atoms, 288 k-points, spin-polarised): 2.7 h on 16 vCPUs (Intel Xeon).", "Together these used 44 vCPU-hours."]}}